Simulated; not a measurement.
{"formula": "Ca5As4P4", "space_group": "C2/m", "property": "spin–orbit splittings at the band edges", "method": {"name": "r²SCAN with spin–orbit coupling", "program": "dft", "known_error": "In our tests on 11 semiconductors with no atom heavier than tellurium, r²SCAN's split-off energies were typically 5% under the measured ones (in Carrier and Wei, arXiv:cond-mat/0403409), while its gaps are usually too narrow, and its spin splittings have had only one test against measurement (Sakano et al., arXiv:1205.3005)."}, "notes": ["The bands, and so the gap, were made self-consistent with spin–orbit coupling, with no atom moved.", "The crystal has an inversion, which with time reversal keeps every level twofold, so no band's spins are split.", "Coordinates of k are in the reciprocal axes of the conventional cell.", "The remaining notes are on the crystal's structure and ground state.", "The gap in r²SCAN is typically 20 to 30% too narrow, by our tests."], "values": {"r²SCAN_gap_without_the_coupling_eV": 1.27, "r²SCAN_gap_with_the_coupling_eV": 1.27, "valence_top_at": "near k = (0.68, 0.01, −0.31)", "conduction_bottom_at": "near k = (0.32, 0.99, −0.46)", "valence_spin_splitting_meV": 0, "valence_spin_splitting_coefficient_α_eV_Å": 0, "conduction_spin_splitting_meV": 0, "conduction_spin_splitting_coefficient_α_eV_Å": 0}, "structure": {"cell": {"a": 7.038, "b": 12.196, "c": 7.623, "beta": 108.37}, "sites": [["Ca", "2a", 0, 0, 0], ["Ca", "4g", 0, 0.3297, 0], ["Ca", "4h", 0, 0.1619, 0.5], ["As", "8j", 0.2349, 0.3439, 0.7406], ["P", "4i", 0.279, 0, 0.7402], ["P", "4i", 0.454, 0, 0.3394]], "relaxed_in": "r²SCAN", "starting_structure": "a calculated one, made by putting other elements into a structure from the Materials Project or the Crystallography Open Database and relaxing it with the learned potential PET-OMat"}, "ground_state": {"method": "r²SCAN", "program": "dft", "energy_above_hull_meV_per_atom": 0, "magnetic_order": "none"}, "notes_on_the_results": {"notes": ["Without the coupling, neither edge is a threefold level that lies clear of the other bands, so no split-off energy is given."]}, "run_times": {"this_property": ["r²SCAN+SOC single point with band energies (13 atoms, 40 k-points, with a search for the band edges over many further k-points): 22 s on 16 vCPUs (AMD EPYC)."]}}